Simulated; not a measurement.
{"formula": "K2TlVCl6", "space_group": "P-1", "property": "altermagnetism and spin splitting", "method": {"name": "r²SCAN+U+rVV10 (U = 1 eV on V)", "program": "dft", "known_error": "Its classing of a given order agreed with a second analysis for all 137 antiferromagnets in our tests, so it is as sure as the calculated order and structure."}, "notes": ["These values belong to the calculated collinear order, which may well not be the real one, and another order would have others.", "The values leave out spin–orbit coupling.", "The remaining notes are on the crystal's structure and ground state.", "In our tests on five chlorides and bromides, the gap in r²SCAN with a U was up to 1.5 eV too narrow.", "r²SCAN+U+rVV10 can choose the wrong magnetic order, or give one to a crystal that really has none.", "With a U, an order of the d orbitals can distort a crystal far more than it really does."], "caution": "The crystal's structure or ground state is in some doubt; see the notes after the results.", "values": {"is_altermagnet": false, "largest_spin_moment_within_a_sphere_μB": 1.75}, "structure": {"cell": {"a": 6.921, "b": 7.2, "c": 7.382, "alpha": 64.72, "beta": 64.28, "gamma": 64.22}, "sites": [["K", "2i", 0.263, 0.2535, 0.2711], ["Tl", "1a", 0, 0, 0], ["V", "1h", 0.5, 0.5, 0.5], ["Cl", "2i", 0.1846, 0.3681, 0.672], ["Cl", "2i", 0.2766, 0.8136, 0.6232], ["Cl", "2i", 0.3929, 0.686, 0.1833]], "relaxed_in": "r²SCAN+U+rVV10 (U = 1 eV on V)", "starting_structure": "a calculated one from the Alexandria database"}, "ground_state": {"method": "r²SCAN+U+rVV10", "program": "dft", "energy_above_hull_meV_per_atom": 43, "magnetic_order": "antiferromagnetic", "kind_of_order_is_decided_in_this_method": false}, "notes_on_the_results": {"notes": ["In the calculated order, spins are parallel out to 7.20 Å, and opposed in all of the V–V pairs at 7.38 Å and in none at 7.51 Å. The real crystal's pattern can be another.", "It isn't an altermagnet, since a translation takes one spin's atoms to the other's, which makes the two spins' bands the same at every k-point. None of the orders that were searched is one.", "The remaining notes are on the crystal's structure and ground state.", "The crystal's relaxation began in space group R-3 with 10 atoms in the primitive cell, and didn't keep that symmetry.", "The magnetic order is undecided, since the lowest states are too close to rank with confidence.", "The gap depends on the order: in r²SCAN+U+rVV10 and on the same k-points, another state, with a net moment of 2.0 μB per formula unit, has a gap that is 0.15 eV narrower."]}}